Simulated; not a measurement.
{"formula": "Sc2FeCo2", "space_group": "Immm", "property": "orbital make-up of the electronic states", "method": {"name": "r²SCAN, with Löwdin's projections of the states", "program": "our DFT code", "known_error": "In our tests on 61 crystals, our DFT code and VASP agreed within 0.05 eV on a centre and 1 point on a share nine times in ten, but another choice of orbitals often changes a share by 10 to 60% of itself, and typically moves a centre by 0.1 eV, or by 0.3 for an early metal's d and 0.7 for a metal's p."}, "notes": ["Our DFT code projects the states on free atoms' orbitals, made orthogonal by Löwdin's method, and our own script averages over energy, so counts and shares are approximate.", "A shell's centre is the mean energy of the middle 80% of its filled states, over all its element's atoms, and its marks are the means around their 10% and 90% points. Its count includes its share of the bonds, so a formally empty shell has one too.", "Energies are from the Fermi level, and states are counted down to −12 eV, or −17 for Sc 3d. A shell may have gaps between its marks, so its centre is a mean and needn't be a level. Weight in a distant band can pull a mark far out, and the centre too.", "Densities of states are of both spins, and are converged to about 5%, except beside narrow peaks and in dips. Those at the Fermi level are averaged over about 0.1 eV, so beside a steep edge they take in its tail.", "The rest of the states lies in shells that aren't named, such as most elements' outer s, or in no orbital, as between the atoms. Most metals' empty p shells aren't projected on, so their neighbours' counts and shares take in part of that weight.", "The d shell of Sc is wide enough to take in part of the neighbours' states, so its weight in the filled states and at the Fermi level can be too high.", "The remaining notes are on the crystal's structure and ground state.", "r²SCAN puts the magnetic metals Cr, Fe and Co too low in energy beside many of their compounds, so one that has been made can seem unstable, most of all where that element is among its competing phases.", "r²SCAN can give a metal moments that are too large, or that the real one lacks, and can choose the wrong order."], "values": {"filled_shells": {"Sc 3d": {"electrons_per_atom": 1.9, "centre_eV": -1.97, "lower_mark_eV": -3.9, "upper_mark_eV": -0.4}, "Fe 3d": {"electrons_per_atom": 6.7, "centre_eV": -2.66, "lower_mark_eV": -4.1, "upper_mark_eV": -0.9}, "Co 3d": {"electrons_per_atom": 7.9, "centre_eV": -2.17, "lower_mark_eV": -3.6, "upper_mark_eV": -0.9}}, "states_at_the_fermi_level_per_eV_per_atom": 0.65, "mean_states_per_eV_per_atom_in_ranges_from_the_fermi_level": {"−1.5 to 0 eV": 1.04, "−0.3 to 0 eV": 0.62, "0 to 0.3 eV": 0.67, "0 to 1.5 eV": 0.98}, "shares_at_the_fermi_level_percent": {"Sc 3d": 37, "Co 3d": 31, "Fe 3d": 14, "the rest": 18}, "states_at_the_fermi_level_per_eV_per_atom_of_its_element": {"Sc 3d": 0.61, "Fe 3d": 0.45, "Co 3d": 0.5}}, "structure": {"cell": {"a": 3.876, "b": 5.043, "c": 7.916}, "sites": [["Sc", "4i", 0, 0, 0.2959], ["Fe", "2b", 0, 0.5, 0.5], ["Co", "4g", 0, 0.2726, 0]], "relaxed_in": "r²SCAN", "starting_structure": "a calculated one from the Alexandria database"}, "ground_state": {"method": "r²SCAN", "program": "our DFT code", "energy_above_hull_meV_per_atom": 94, "magnetic_order": "antiferromagnetic"}, "notes_on_the_results": {"notes": ["Within 1.5 eV of the Fermi level the density of states, per eV and atom and averaged over about 0.1 eV, is highest (1.66) at −1.35 eV. Within 1.5 eV of the Fermi level it is lowest (0.61) at −0.15 eV."]}, "run_times": {"this_property": ["Our DFT code, r²SCAN single point with density of states (10 atoms, 315 k-points, 1,989-point k-mesh for the density of states, spin-polarised): 41 s on 16 vCPUs (AMD EPYC)."]}}